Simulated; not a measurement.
{"subject": "Segregation of Si to the coincidence interface of Rh(111) with TiN(001)", "series": ["Guests at the coincidence interface of Rh(111) with TiN(001), in which the guest changes", "Si at the interfaces of Rh (fcc), in which the other material or the faces that meet changes"], "method": "Plane-wave PAW r²SCAN, at a cutoff of 510 eV, with no spin–orbit coupling, zero-point energy or entropy. The periodic cell has 184 sites and one guest for every 1.00 nm² of the interface, 9.7 Å from its images. Its size is fixed, and its second interface, whose atoms are held, is 13.3 Å away across the Rh. The learned potential PET-MAD proposed forms at the interface from 112 starts. r²SCAN relaxed 16 of those forms, mostly the likeliest to be lowest. The perfect crystal, in a cell of 108 sites, was searched likewise. The starts had the guest both on sites and in holes, and an atom that it replaces goes to the perfect crystal. A guest beside a vacancy wasn't tried, and a large one may lie lower there. Nor was it tried on the sites of the TiN or inside that, where it may lie lower. Relaxations ran to 0.015 eV/Å, looser than the program's default, on 4 k-points with a Gaussian smearing of 0.25 eV. Each energy is a single point on 25 k-points, at a smearing of 0.15 eV, with a search for lower electronic states, extrapolated to no smearing. In those the program solves a few k-points and interpolates to the rest, which isn't its default, and the search's trials take a coarser mesh. The other cells' meshes are about as dense. The other methods are such single points on r²SCAN's lowest structures, scaled to their own volume of Rh: PBEsol (480 eV, lengths × 0.9943) and RPBE (480 eV, lengths × 1.0142). Neighbours are an element's atoms up to 1.25 times as far as its nearest. A segregation energy is a form's energy less that of the guest's lowest form in the perfect crystal, so a negative one means that the interface binds it. Whether the guest would dissolve or precipitate isn't tested.", "known_errors": "In our tests on 6 cases at interfaces, twice the area moved the lowest segregation energy by 0.04 eV on average (8% of the mean size, and at most 0.11 eV), and the change in the work of separation by 0.07 eV on average (8% of the mean size, and at most 0.18 eV). Harder searches on other potentials found a form over 0.05 eV lower, in the bulk or at the interface, in none of 20 random cases, and on the faces in 4 of 20. None of those tests had a compound wire or SiO2. ", "lab_check": "Too few measurements could be compared to pass or fail our segregation energies at interfaces. Against the only one, a loosely measured enthalpy at Al's interface with Al₂O₃, r²SCAN bound the guest too weakly, by 57% of the measured size.", "clean_interface": {"method": "r²SCAN", "surface_cells_of_wire_and_partner": [16, 11], "angle_between_their_shortest_lattice_vectors_deg": 4.3, "wire_strain_percent": 0, "partner_principal_strains_percent": [2.4, -0.8], "wire_thickness_A": 13.3, "partner_thickness_A": 8.7, "wire_atoms_in_a_full_layer": 16, "wire_atoms_added_at_the_interface": 0, "wires_outer_layers": [{"atoms": 16, "spacing_from_the_partners_first_layer_A": 2.33}], "pairs_across_the_interface": {"Rh-N": {"shortest_A": 2.12, "within_2.56_A": {"pairs_per_nm2": 5.0, "mean_A": 2.19}}, "Rh-Ti": {"shortest_A": 2.45, "within_3.62_A": {"pairs_per_nm2": 45.0, "mean_A": 2.95}}}, "work_of_separation_J_m2": 2.17, "work_of_parting_one_layer_within_the_wire_J_m2": 3.82, "found_by": "learned potentials' searches over translations and the number of the wire's atoms, with the lowest forms relaxed in r²SCAN. The orientation and termination were chosen, and the interface was kept sharp."}, "in_the_perfect_crystal": [{"form": "in place of Rh", "r²SCAN": {"site_without_the_guest": {"neighbours": "12 Rh at a mean 2.69 Å", "Voronoi_volume_A3": 13.7}, "guest_to_neighbours_A": {"Rh": [2.66, 2.66, 2.66, 2.66, 2.66, 2.66, 2.66, 2.66, 2.66, 2.66, 2.66, 2.66]}, "guest_Voronoi_volume_A3": 13.3, "largest_move_of_the_host_A": 0.03, "guest_Bader_charge_e": 0.66}}], "at_the_interface": [{"form": "in place of Rh, 1.3 Å from the plane", "such_places_per_nm2": 1.0, "r²SCAN": {"site_without_the_guest": {"neighbours": "1 Ti at a mean 2.48 Å, 9 Rh at a mean 2.66 Å and 3 N at a mean 3.27 Å", "Voronoi_volume_A3": 13.8}, "guest_to_neighbours_A": {"Rh": [2.43, 2.43, 2.44, 2.46, 2.46, 2.65, 2.75, 2.75, 2.76], "Ti": [2.88], "N": [3.25, 3.41, 3.82, 4.03]}, "guest_Voronoi_volume_A3": 13.3, "largest_move_of_the_host_A": 0.31, "guest_Bader_charge_e": 0.64, "segregation_energy_eV": -0.16}}, {"form": "in place of Rh, 3.5 Å from the plane", "such_places_per_nm2": 1.0, "r²SCAN": {"site_without_the_guest": {"neighbours": "12 Rh at a mean 2.69 Å", "Voronoi_volume_A3": 13.7}, "guest_to_neighbours_A": {"Rh": [2.53, 2.57, 2.58, 2.61, 2.65, 2.65, 2.65, 2.66, 2.69, 2.7, 2.76, 2.92]}, "guest_Voronoi_volume_A3": 13.2, "largest_move_of_the_host_A": 0.15, "guest_Bader_charge_e": 0.68, "segregation_energy_eV": -0.15}}, {"form": "in place of Rh, 3.4 Å from the plane", "such_places_per_nm2": 1.0, "r²SCAN": {"site_without_the_guest": {"neighbours": "12 Rh at a mean 2.69 Å", "Voronoi_volume_A3": 13.8}, "guest_to_neighbours_A": {"Rh": [2.54, 2.57, 2.58, 2.6, 2.6, 2.61, 2.68, 2.68, 2.71, 2.74, 2.74, 2.94]}, "guest_Voronoi_volume_A3": 13.3, "largest_move_of_the_host_A": 0.14, "guest_Bader_charge_e": 0.69, "segregation_energy_eV": -0.15}}, {"form": "in place of Rh, 3.5 Å from the plane", "such_places_per_nm2": 1.0, "r²SCAN": {"site_without_the_guest": {"neighbours": "12 Rh at a mean 2.68 Å", "Voronoi_volume_A3": 13.6}, "guest_to_neighbours_A": {"Rh": [2.54, 2.56, 2.59, 2.61, 2.64, 2.65, 2.67, 2.68, 2.69, 2.7, 2.71, 2.77]}, "guest_Voronoi_volume_A3": 13.1, "largest_move_of_the_host_A": 0.13, "guest_Bader_charge_e": 0.69, "segregation_energy_eV": -0.14}}, {"form": "in place of Rh, 1.3 Å from the plane", "such_places_per_nm2": 1.0, "r²SCAN": {"site_without_the_guest": {"neighbours": "1 Ti at a mean 2.45 Å, 9 Rh at a mean 2.67 Å and 4 N at a mean 3.36 Å", "Voronoi_volume_A3": 14.0}, "guest_off_that_site_A": 0.36, "guest_to_neighbours_A": {"Rh": [2.37, 2.41, 2.42, 2.44, 2.47, 2.68, 2.7, 2.78, 2.82], "Ti": [2.8]}, "guest_Voronoi_volume_A3": 13.0, "largest_move_of_the_host_A": 0.62, "guest_Bader_charge_e": 0.72, "segregation_energy_eV": -0.14}}, {"form": "in place of Rh, 3.3 Å from the plane", "such_places_per_nm2": 1.0, "r²SCAN": {"site_without_the_guest": {"neighbours": "12 Rh at a mean 2.71 Å", "Voronoi_volume_A3": 14.1}, "guest_to_neighbours_A": {"Rh": [2.48, 2.55, 2.61, 2.62, 2.64, 2.68, 2.71, 2.73, 2.73, 2.75, 2.84, 2.89]}, "guest_Voronoi_volume_A3": 13.6, "largest_move_of_the_host_A": 0.16, "guest_Bader_charge_e": 0.69, "segregation_energy_eV": -0.13}}, {"form": "in place of Rh, 3.4 Å from the plane (the tightest site)", "such_places_per_nm2": 1.0, "r²SCAN": {"site_without_the_guest": {"neighbours": "12 Rh at a mean 2.68 Å", "Voronoi_volume_A3": 13.6}, "guest_to_neighbours_A": {"Rh": [2.53, 2.57, 2.6, 2.63, 2.63, 2.65, 2.67, 2.68, 2.7, 2.71, 2.72, 2.74]}, "guest_Voronoi_volume_A3": 13.1, "largest_move_of_the_host_A": 0.14, "guest_Bader_charge_e": 0.7, "segregation_energy_eV": -0.1}}, {"form": "in place of Rh, 3.2 Å from the plane (the roomiest site)", "such_places_per_nm2": 1.0, "r²SCAN": {"site_without_the_guest": {"neighbours": "12 Rh at a mean 2.73 Å", "Voronoi_volume_A3": 14.4}, "guest_to_neighbours_A": {"Rh": [2.51, 2.58, 2.61, 2.63, 2.64, 2.65, 2.67, 2.69, 2.72, 2.91, 2.95, 3.02]}, "guest_Voronoi_volume_A3": 13.9, "largest_move_of_the_host_A": 0.09, "guest_Bader_charge_e": 0.64, "segregation_energy_eV": 0.0}}], "lowest_form": {"segregation_energy_eV": {"r²SCAN": -0.16, "RPBE": -0.26}, "agreement": "The methods agree on the sign. In r²SCAN and RPBE the interface binds the guest. They span 0.10 eV, or 38% of the largest."}, "cohesion": {"method": "The cell is parted between its two materials by 13 Å of vacuum, with a dipole correction, and relaxed. The change in the work of separation is the guest's energy on the faces less that in its lowest form at the interface (Rice and Wang's measure), so a positive one strengthens it and a negative one embrittles it. This is ideal brittle parting, with no plasticity, and it matters only as far as the guest gathers there. r²SCAN relaxed 3 of the potential's forms on the faces. The two materials stay joined at the cell's second interface.", "lab_check": "This sort missed its lab check, of the sign of a guest's effect on adhesion. With the guest in the lowest form that counted on either face, r²SCAN (in some cases r²SCAN+rVV10) had the right sign in 12 of 13 cases where it lowers a measured adhesion, and in 6 of 11 where it raises one (3 of 11 before we found values on oxides' faces unsound, and stopped counting them). With the guest kept on the wire's face those were 9 of 13 and 9 of 11. Most of the measurements are loose, and a bare face can be far more reactive than a real one.", "doubts": ["Some of these results are doubtful; see the notes after them."], "with_the_guest_on_the_face_of_the_wire": {"form": "in place of Rh, 0.2 Å beneath the outermost plane of the face of Rh", "r²SCAN": {"site_without_the_guest": {"neighbours": "9 Rh at a mean 2.68 Å"}, "guest_to_neighbours_A": {"Rh": [2.52, 2.53, 2.53, 2.64, 2.65, 2.67, 2.67, 2.67, 2.68]}, "largest_move_of_the_host_A": 0.06, "guest_Bader_charge_e": 0.52, "change_in_work_function_eV": -0.03, "segregation_energy_eV": -0.54}, "change_in_work_of_separation_eV_per_guest": {"r²SCAN": -0.38, "RPBE": -0.21}, "at_this_coverage": {"r²SCAN": {"J_m2": -0.06, "percent_of_the_clean_work": -2.8}}, "agreement": "The methods agree on the sign. In r²SCAN and RPBE it lowers the work of separation of the interface. They span 0.17 eV, or 45% of the largest."}, "with_the_guest_on_the_face_of_the_other_material": {"form": "added, 1.6 Å beyond the outermost plane of the face of TiN", "r²SCAN": {"guest_to_neighbours_A": {"N": [1.79]}, "largest_move_of_the_host_A": 0.13, "guest_Bader_charge_e": 0.13, "change_in_work_function_eV": 0.75, "segregation_energy_eV": 2.23}, "change_in_work_of_separation_eV_per_guest": {"r²SCAN": 2.39, "RPBE": 2.43}, "at_this_coverage": {"r²SCAN": {"J_m2": 0.38, "percent_of_the_clean_work": 17.6}}, "agreement": "The methods agree on the sign. In r²SCAN and RPBE it raises the work of this parting, which isn't the easiest. They span 0.04 eV, or 2% of the largest."}, "notes_on_the_results": {"doubts": ["In r²SCAN, on the faces, the cell without the guest is magnetic, which may be an artefact."]}}, "structure": {"about": "The lowest form at the interface, relaxed in r²SCAN, in Å, from the guest outwards. The interface is normal to z.", "cell": [[-2.687, 9.309, 0.0], [-10.749, 0.0, 0.0], [0.408, 1.382, 21.998]], "atoms": "Si 0.00 0.00 0.00; Rh 1.30 0.82 -1.88; Rh -0.08 -1.51 -1.90; Rh -1.42 0.82 -1.80; Rh -2.36 0.00 0.70; Rh 2.42 0.01 0.43; Rh 1.25 -2.32 0.27; Rh -1.32 -2.38 0.36; Rh 1.28 2.41 0.32; Rh -1.32 2.41 0.29; Ti 0.20 -0.77 2.77; N 0.50 1.41 2.88; N -1.95 -0.28 2.79; Rh -2.75 -1.52 -1.69; Rh 2.64 -1.52 -1.87; Ti -1.52 1.82 2.73; Rh -0.05 3.16 -1.91; N 2.22 -1.13 2.90; Ti 2.54 1.10 2.68; N -0.21 -2.82 2.87; Rh 1.29 -0.74 -4.04; Ti -2.30 -2.39 2.73; Rh -1.42 -0.72 -4.01; Rh -0.06 1.59 -4.03; Rh 3.97 0.82 -1.76; Rh -4.08 0.81 -1.61; Rh 1.28 -3.83 -1.92; Rh -1.40 -3.86 -1.81; Ti 0.87 3.58 2.61; Rh 2.64 3.16 -1.85; Rh 3.89 -2.30 0.37; Rh -2.75 3.12 -1.83; Rh 3.88 2.37 0.39; Ti 1.86 -3.28 2.57; Rh -4.00 2.29 0.68; Rh -4.12 -2.21 0.70; Ti -4.02 0.16 2.75; N 0.14 -0.70 4.86; N -1.20 3.95 2.91; Rh 2.66 1.61 -4.01; Rh -0.07 -3.08 -4.08; Rh -2.76 1.60 -4.01; Ti 0.52 1.42 4.90; N -3.66 2.28 2.79; Rh 5.15 0.07 0.66; N 2.94 3.14 2.92; Ti 4.24 -1.52 2.71; Ti -1.94 -0.27 4.89; Rh 2.63 -4.61 0.31; Rh -2.68 4.67 0.33; N -1.57 1.84 4.85; N 4.67 0.56 2.77; Ti 2.22 -1.13 4.91; N -4.38 -1.99 2.80; N 2.58 1.00 4.89; Ti -0.22 -2.82 4.90; Rh 4.00 -0.71 -3.95; Rh -4.07 -0.72 -3.90; Rh -2.73 -3.05 -3.96; Rh 2.64 -3.06 -4.03; Rh 1.31 3.93 -4.02; Rh 5.33 -1.47 -1.68; Rh -1.42 3.91 -4.04; Rh -4.05 -3.81 -1.69; Rh 3.98 -3.83 -1.86; N -2.31 -2.39 4.87; Ti -3.26 4.38 2.70; N 3.92 -3.66 2.94; N 0.87 3.53 4.91; N 1.85 -3.24 4.91; Rh -0.07 0.05 -6.21; N -4.02 0.15 4.85; Ti -1.19 3.96 4.89; Rh -5.40 3.15 -1.65; Ti -3.66 2.28 4.89; Ti 2.94 3.13 4.93; N 4.29 -1.54 4.88; Rh 2.65 0.05 -6.16; Rh 1.27 -2.27 -6.21; Rh 1.29 2.38 -6.17; Ti 4.64 0.57 4.91; Rh -2.74 0.04 -6.22; Rh -1.40 -2.28 -6.26; Rh -1.41 2.38 -6.23; Rh -5.40 1.60 -3.91; Rh 4.01 3.94 -3.94; Ti -4.39 -1.98 4.90; Ti -5.75 2.70 2.71; Rh -4.09 3.91 -3.98; Rh 5.25 -4.62 0.36; Ti 0.15 -0.73 6.98; N 0.51 1.41 7.04; Rh -5.44 4.67 0.69; Ti 3.92 -3.65 4.91; N -1.94 -0.27 7.01; Rh 5.35 -3.03 -3.94; N -3.28 4.38 4.87; Ti -1.57 1.83 6.96; N 2.22 -1.13 7.06; Ti 2.58 1.00 7.03; N -0.22 -2.82 7.04; Rh 4.00 -2.27 -6.13; Rh 4.03 2.39 -6.12; Rh -4.05 -2.27 -6.16; Ti 5.97 -4.09 2.69; N -5.36 4.81 2.80; Ti -2.31 -2.36 6.99; Rh -0.06 -4.60 -6.27; Rh -4.07 2.38 -6.23; Ti 0.88 3.53 7.05; N -5.73 2.69 4.87; Ti 1.86 -3.26 7.05; Ti -4.02 0.16 6.98; Rh 2.62 -4.60 -6.19; Rh -5.39 0.06 -6.13; N -1.20 3.95 7.04; Rh -2.71 -4.60 -6.21; N -3.65 2.27 7.01; N 2.95 3.11 7.08; Ti 4.29 -1.54 7.03; N 4.66 0.58 7.05; Rh 1.29 0.83 -8.35; N -4.38 -1.96 7.03; Rh -0.04 -1.47 -8.43; Rh -1.39 0.85 -8.41; Ti -5.37 4.80 4.91; N 6.00 -4.08 4.89; Rh 2.65 -1.50 -8.30; Ti -3.29 4.40 6.99; N 3.93 -3.67 7.08; Rh -0.07 3.17 -8.38; Rh -2.74 -1.51 -8.47; N 0.15 -0.75 9.11; Rh 4.01 0.85 -8.26; Rh 2.67 3.16 -8.24; Ti 0.45 1.38 9.15; N -1.58 1.83 8.98; Rh 1.29 -3.79 -8.45; Rh 5.36 -4.59 -6.13; Ti -1.95 -0.21 9.14; Rh -2.73 3.17 -8.44; Rh -4.10 0.81 -8.45; Rh -1.38 -3.84 -8.51; Ti -5.73 2.68 7.01; Ti 2.19 -1.09 9.18; Ti -0.24 -2.82 9.12; N 2.55 0.97 9.16; N -2.30 -2.34 9.09; N 0.85 3.49 9.14; N 1.85 -3.30 9.12; Rh 4.00 -3.82 -8.25; N -4.00 0.18 9.11; Rh 5.35 -1.48 -8.28; Ti -1.22 3.88 9.13; Rh -4.06 -3.82 -8.36; N -5.36 4.81 7.03; Ti -3.61 2.29 9.14; Ti 6.00 -4.08 7.04; N 4.29 -1.55 9.07; Ti 2.93 3.12 9.22; Ti -4.34 -1.99 9.19; Ti 4.70 0.55 9.22; Rh -5.43 3.15 -8.43; N -3.29 4.41 9.09; Ti 3.90 -3.61 9.23; Rh -1.33 -0.66 -10.58; Rh 1.41 -0.66 -10.70; Rh 2.67 1.63 -10.38; Rh 0.00 1.67 -10.76; Rh -2.68 1.62 -10.57; N -5.70 2.70 9.14; Rh -0.01 -2.92 -10.76; Rh 4.01 -0.71 -10.40; Rh 1.33 3.96 -10.40; Rh 2.72 -3.02 -10.51; Rh -4.05 -0.76 -10.77; Rh -2.72 -3.13 -10.79; Ti -5.32 4.78 9.15; N 6.02 -4.07 9.13; Rh 1.33 -5.27 -10.79; Rh 5.32 -3.03 -10.44; Rh -4.05 3.85 -10.74; Rh -5.47 1.58 -10.74; Rh -6.85 3.94 -10.63"}, "notes_on_the_results": {"doubts": ["In PBEsol, at the interface, there's no value. Another form or spin state lies over 0.05 eV below r²SCAN's lowest there, in that method."]}, "run_times": ["relaxations with the learned potential PET-MAD, which propose the guest's sites, 3 runs (108 to 184 atoms): 167 to 704 s each on 16 vCPUs (AMD EPYC).", "r²SCAN relaxation, 3 runs (108 to 109 atoms): 135 to 287 s each on 8 vCPUs (AMD EPYC, Intel Xeon).", "r²SCAN single point, with a search for lower electronic states, in the DFT code, 2 runs (108 to 184 atoms): 35 to 170 s each on one H200.", "r²SCAN single point, with a search for lower electronic states, in the DFT code, 10 runs (108 to 184 atoms): 524 to 4,947 s each on 16 vCPUs (AMD EPYC, Intel Xeon).", "PBEsol stresses of the perfect crystal, for its lattice, in the DFT code (1 atoms): 6 s on 16 vCPUs (AMD EPYC).", "PBEsol single point, with a search for lower electronic states, in the DFT code (108 atoms): 187 s on 16 vCPUs (AMD EPYC).", "PBEsol single point, with a search for lower electronic states, in the DFT code, 4 runs (108 to 185 atoms): 25 to 44 s each on one H100.", "RPBE stresses of the perfect crystal, for its lattice, in the DFT code (1 atoms): 5 s on 16 vCPUs (AMD EPYC).", "RPBE single point, with a search for lower electronic states, in the DFT code (108 atoms): 287 s on 16 vCPUs (AMD EPYC).", "RPBE single point, with a search for lower electronic states, in the DFT code, 3 runs (108 to 184 atoms): 24 to 46 s each on one H200.", "r²SCAN relaxation, 20 runs (184 to 185 atoms): 186 to 990 s each on 16 vCPUs (AMD EPYC, AMD EPYC 9755, Intel Xeon).", "PBEsol single point, with a search for lower electronic states, in the DFT code, 2 runs (184 atoms): 29 to 42 s each on one H200.", "RPBE single point, with a search for lower electronic states, in the DFT code, 3 runs (184 to 185 atoms): 32 to 58 s each on one H100.", "r²SCAN relaxation (184 atoms): 18 s on one H200.", "r²SCAN relaxation, 4 runs (184 to 185 atoms): 18 to 24 s each on one H100.", "r²SCAN single point, with a search for lower electronic states, in the DFT code, 2 runs (184 to 185 atoms): 150 to 159 s each on one H100."]}